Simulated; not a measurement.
{"formula": "CuZnCr4Te8", "space_group": "F-43m", "property": "electric field gradients and quadrupole couplings", "method": {"name": "r²SCAN+rVV10", "program": "dft", "known_error": "In our tests on 74 crystals, none a known magnet or with a U, 83 quadrupole couplings lay typically 10% from the measured ones, but small ones can be far off, and in four salts with nearly degenerate d orbitals Fe's Mössbauer splittings were mostly 1.6 to 3 times too large."}, "notes": ["The gradients are for atoms at rest. Vzz is the tensor's principal value of largest size. A coupling is the size of eQVzz/h, for the isotope's tabulated quadrupole moment Q (Stone, IAEA, INDC(NDS)-0833, 2021). A site's number counts its element's sites in the structure's order.", "Spin–orbit coupling is left out, which can move the gradients at and beside Te. In our tests it moved some heavy elements' by next to nothing, and Bi's in Bi₂Se₃ by over half.", "The gradients are those of the magnetic state, whose order, uneven filling of the orbitals or slight distortion can give a site a gradient or an asymmetry that the structure's symmetry forbids. Where it makes a site's atoms differ, the largest is given. An NQR line leaves out the hyperfine field of that order, which would split it.", "The remaining notes are on the crystal's structure and ground state.", "r²SCAN+rVV10 can give a metal moments that are too large, or that the real one lacks, and can choose the wrong order."], "caution": "Some of these results are doubtful; see the notes after them.", "values": {"sites": {"Cu": {"Vzz_1e21_V_per_m2": 0.0}, "Zn": {"Vzz_1e21_V_per_m2": 0.0}, "Cr": {"Vzz_1e21_V_per_m2": -0.59, "asymmetry": 0.0, "Vzz_axis": "along ⟨111⟩", "isotope": "53Cr", "quadrupole_coupling_size_MHz": 2.13, "highest_NQR_line_MHz": 1.06}, "Te1": {"Vzz_1e21_V_per_m2": 10.0, "asymmetry": 0.0}, "Te2": {"Vzz_1e21_V_per_m2": 2.55, "asymmetry": 0.0}}}, "structure": {"cell": {"a": 11.242}, "sites": [["Cu", "4a", 0, 0, 0], ["Zn", "4c", 0.25, 0.25, 0.25], ["Cr", "16e", 0.6267, 0.6267, 0.6267], ["Te", "16e", 0.384, 0.384, 0.384], ["Te", "16e", 0.8686, 0.8686, 0.8686]], "relaxed_in": "r²SCAN+rVV10", "starting_structure": "a guess, made by putting other elements into another crystal's structure, and relaxing or resizing it with learned potentials"}, "ground_state": {"method": "r²SCAN+rVV10", "program": "dft", "energy_above_hull_meV_per_atom": 1, "magnetic_order": "ferromagnetic"}, "notes_on_the_results": {"notes": ["At Cr, a coarser mesh of k-points changes the gradient by 8%.", "Among the atoms of Cr, Vzz lies along 4 different directions.", "By Löwdin's projections, Cr's d orbitals hold 4.87 electrons, and dxy + dx²−y² − (dxz + dyz)/2 − dz² is −0.03, with z along the axis of Vzz. These counts move charge from anions to cations, so they compare only between sites with like neighbours, and to about 0.03 electron. A positive imbalance makes Vzz more positive, but uneven p orbitals, which aren't counted, often outweigh it.", "At Te1 and Te2, a coarser mesh of k-points may change the gradient by up to a quarter, or by 0.04 × 10²¹ V/m² where it is small."]}, "run_times": {"this_property": ["r²SCAN+rVV10 single point with electric field gradients, 2 runs (14 atoms, spin-polarised): 38 s (7×7×7 k-mesh) and 52 s (8×8×8 k-mesh) on 16 vCPUs (AMD EPYC).", "r²SCAN+rVV10 single point (14 atoms, 8×8×8 k-mesh, spin-polarised): 68 s on 16 vCPUs (AMD EPYC).", "Together these used 42 vCPU-minutes."]}}